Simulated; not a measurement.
{"formula": "TlScTe2", "space_group": "P6_3/mmc", "property": "spin–orbit splittings at the band edges", "method": {"name": "r²SCAN with spin–orbit coupling", "program": "dft", "known_error": "In our tests on 11 semiconductors with no atom heavier than tellurium, r²SCAN's split-off energies were typically 5% under the measured ones (in Carrier and Wei, arXiv:cond-mat/0403409), while its gaps are usually too narrow, and its spin splittings have had only one test against measurement (Sakano et al., arXiv:1205.3005)."}, "notes": ["The bands, and so the gap, were made self-consistent with spin–orbit coupling, with no atom moved.", "The crystal has an inversion, which with time reversal keeps every level twofold, so no band's spins are split.", "The remaining notes are on the crystal's structure and ground state.", "The ground state's two gaps alone don't show whether spin–orbit coupling has inverted the bands.", "With spin–orbit coupling a gap in r²SCAN+rVV10 is usually too narrow, unless the bands are inverted, so it needn't be nearer the real one than the gap without."], "caution": "Some of these results are doubtful; see the notes after them.", "values": {"r²SCAN_gap_without_the_coupling_eV": 0.33, "r²SCAN_gap_with_the_coupling_eV": 0.1, "valence_top_at": "Γ", "conduction_bottom_at": "K", "valence_spin_splitting_meV": 0, "valence_spin_splitting_coefficient_α_eV_Å": 0, "conduction_spin_splitting_meV": 0, "conduction_spin_splitting_coefficient_α_eV_Å": 0}, "structure": {"cell": {"a": 4.204, "c": 16.247}, "sites": [["Tl", "2c", "1/3", "2/3", 0.25], ["Sc", "2a", 0, 0, 0], ["Te", "4f", "1/3", "2/3", 0.602]], "relaxed_in": "r²SCAN+rVV10", "starting_structure": "a guess, made by putting other elements into another crystal's structure, and relaxing or resizing it with learned potentials"}, "ground_state": {"method": "r²SCAN+rVV10", "program": "dft", "energy_above_hull_meV_per_atom": 0, "magnetic_order": "none"}, "notes_on_the_results": {"notes": ["In so narrow a gap the coupling may have inverted the bands, which this calculation doesn't check.", "Without the coupling, neither edge is a threefold level that lies clear of the other bands, so no split-off energy is given.", "The remaining notes are on the crystal's structure and ground state.", "In r²SCAN+rVV10, a gap as narrow as this crystal's is often half the real one, or less."]}, "run_times": {"this_property": ["r²SCAN single point, 2 runs (8 atoms): 8 s (72 k-points) and 11 s (243 k-points) on 4 vCPUs (Intel Xeon).", "r²SCAN single point with band energies, 3 runs (8 atoms, 128 k-points): from 9 s (bands at 10 k-points) to 28 s (bands at 79 k-points) on 4 vCPUs (Intel Xeon), summing to 49 s.", "r²SCAN+SOC single point with band energies (8 atoms, 98 k-points, with a search for the band edges over many further k-points): 9 s on 16 vCPUs (Intel Xeon).", "Together these used 6.9 vCPU-minutes."]}}